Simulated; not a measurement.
{"formula": "YAgTe2O8", "space_group": "I-4", "property": "elastic stiffness", "method": {"name": "r²SCAN, from the stresses under strains of about 1% with the atoms relaxed, at 0 K", "program": "dft", "known_error": "In our tests of r²SCAN on semiconductors and insulators without moments, the bulk modulus was typically 6% from the measured one (167 crystals), and the shear modulus 4%, mostly too high (57)."}, "notes": ["The constants are the independent ones, in Voigt's notation, with x along a and y in the plane of a and b.", "The first three moduli are a polycrystal's, as Hill's means of Reuss's and Voigt's bounds, and they give the sound speeds and the Debye temperature. The hydrostatic bulk modulus is a single crystal's, in the limit of zero pressure. The minimum conductivity is Cahill's estimate of what vibrations alone would carry in the same solid fully disordered, at high temperature, and isn't the crystal's.", "An elastically stable crystal can still have unstable vibrations.", "The values leave out spin–orbit coupling.", "The remaining notes are on the crystal's structure and ground state.", "r²SCAN puts Cu's and Ag's filled d levels too high, so such a compound's gap is typically 0.8 to 1.5 eV too narrow, and can close."], "structure": {"cell": {"a": 5.269, "c": 11.385}, "sites": [["Ag", "2a", 0, 0, 0], ["Y", "2c", 0, 0.5, 0.25], ["Te", "2b", 0, 0, 0.5], ["Te", "2d", 0, 0.5, 0.75], ["O", "8g", 0.1568, 0.2462, 0.4113], ["O", "8g", 0.1779, 0.7422, 0.831]], "relaxed_in": "r²SCAN", "starting_structure": "a calculated one from the Alexandria database"}, "values": {"bulk_modulus_GPa": 99.5, "shear_modulus_GPa": 32.8, "young_modulus_GPa": 88.6, "poisson_ratio": 0.35, "elastically_stable": true, "elastic_constants_GPa": {"C11": 170, "C12": 92.2, "C13": 64.0, "C33": 132, "C44": 25.2, "C66": 40.4, "C16": 16.0}, "density_g_per_cm3": 6.09, "hydrostatic_bulk_modulus_GPa": 97.7, "bulk_modulus_bounds_GPa": [97.7, 101], "shear_modulus_bounds_GPa": [30.7, 34.9], "universal_anisotropy_index": 0.73, "bulk_over_shear_modulus": 3.03, "young_moduli_along_x_y_z_GPa": [98.1, 98.1, 100], "linear_compressibilities_along_x_y_z_per_TPa": [2.57, 2.57, 5.1], "longitudinal_sound_speed_km_per_s": 4.85, "transverse_sound_speed_km_per_s": 2.32, "mean_sound_speed_km_per_s": 2.61, "debye_temperature_K": 329, "minimum_lattice_thermal_conductivity_W_per_m_K": 0.95}, "ground_state": {"method": "r²SCAN", "program": "dft", "energy_above_hull_meV_per_atom": 75, "magnetic_order": "none"}, "run_times": {"this_property": ["r²SCAN relaxation in a fixed cell for the elastic constants, 5 runs (12 atoms, 432 k-points): from 13 s (1 step) to 58 s (6 steps) on 16 vCPUs (AMD EPYC), summing to 3.4 min."]}}